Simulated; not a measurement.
{"formula": "Zn3SeS2", "space_group": "Cc", "property": "point defect", "of": {"defect": "N on Se's site"}, "method": {"name": "HSE06 supercell at one k-point, with the atoms held where r²SCAN left them after a search in PBEsol, and corrected for its size", "program": "VASP 6.6.1, with our DFT code for the band gap and the permittivities, and pydefect 0.10.1 for the correction", "known_error": "Only two deep acceptors' levels were checked, which were 0.06 and 0.13 eV deeper than measured."}, "notes": ["Charges from +1 to −1 were calculated, in a supercell of 48 atoms whose images lie 10.3 Å apart. There, at one mean-value k-point, away from Γ, VASP relaxed ten defect structures with PBEsol, and then, with r²SCAN, the best at each charge that the defect held. A relaxation stops, often at its first step in the second functional, once it is predicted to gain under 4 meV more in the first or 8 meV in the second, and that gain is counted. One that runs out of steps may have up to 50 meV left. The size correction (after Kumagai and Oba) uses a static permittivity of 8.9.", "Only the nearest neighbours are listed, so longer bonds may be left out.", "The remaining notes are on the crystal's structure and ground state.", "The gap in r²SCAN is typically 20 to 30% too narrow, by our tests."], "caution": "Some of these results are doubtful; see the notes after them.", "values": {"host_band_gap_eV": 2.98, "stable_charges": [0, -1], "transition_levels": [{"charges": "0/-1", "above_valence_band_eV": 0.1, "below_conduction_band_eV": 2.89, "kind": "shallow acceptor"}]}, "structure": {"cell": {"a": 6.712, "b": 11.63, "c": 6.71, "beta": 109.46}, "sites": [["Zn", "4a", 0, 0.0828, 0], ["Zn", "4a", 0.0152, 0.2437, 0.5009], ["Zn", "4a", 0.0183, 0.4102, 0.0132], ["Se", "4a", 0.386, 0.0848, 0.1288], ["S", "4a", 0.3857, 0.2524, 0.6301], ["S", "4a", 0.3865, 0.417, 0.1297]], "relaxed_in": "r²SCAN", "starting_structure": "a calculated one from the Alexandria database"}, "ground_state": {"method": "r²SCAN", "program": "our DFT code", "energy_above_hull_meV_per_atom": 6, "magnetic_order": "none"}, "notes_on_the_results": {"notes": ["VASP then ran HSE06 on two of the defect's structures and on the perfect cell, with the atoms held. Those are the states that were stable in r²SCAN or might become so, and the hybrid hasn't tested any other charge. The valence-band top is the perfect cell's highest level, moved by r²SCAN's step from its k-point to the true top, and the gap of 3.0 eV is HSE06's by our DFT code.", "As the Fermi level rises through the gap, the defect's charge goes from 0 to −1. (0/−1) is shallow: no deeper state of its hole was found, and a hydrogen-like model with a calculated band mass of 0.56 free-electron masses binds it by roughly 0.096 eV. No positive state was found to be stable in the gap.", "Counting from the valence-band top, the study from r²SCAN's energies, in the same gap, has (0/−1) shallow, about 0.096 eV from the valence-band top by a hydrogen-like model.", "At a charge of −1, it has 4 Zn at 1.97 Å, where Se had 4 Zn at 2.44 Å.", "In HSE06 some of the charge is in a band at a charge of 0, so that state is left out.", "These further numbers aren't settled. A state at a charge of 0 isn't counted, since some of the charge is in a band. If it is counted, then by HSE06's own states, at 0 and −1, (0/−1) lies 0.27 eV above the valence-band top. The energy of so spread a hole depends on the cell. At its one k-point, the perfect crystal's highest filled level lies 0.09 eV below the valence-band top, and the hole gains up to 0.13 eV by exchange with itself.", "A shallow level's depth isn't the hybrid's own, since the model takes its mass and permittivity from the study in r²SCAN. HSE06 often makes so wide a gap too narrow, by a few tenths of an eV or, in the widest, by over 2 eV, so levels may lie further from one edge or both than is given, and one just inside the true gap may be missed."]}, "run_times": {"this_property": ["Our DFT code, r²SCAN single point (12 atoms, 36 k-points): 7 s on 4 vCPUs (Intel Xeon 6975P-C).", "Our DFT code, HSE06 single point with band energies (12 atoms, 36 k-points, bands at 1 k-point): 80 s on 16 vCPUs (AMD EPYC).", "Our DFT code, r²SCAN single point with band energies (12 atoms, 100 k-points, bands at 4 k-points): 27 s on 4 vCPUs (AMD EPYC).", "Our DFT code, r²SCAN DFPT Γ-point phonons, permittivity and Born charges with their ground state (12 atoms, 4×4×4 k-mesh, further k-points of its own for the field's response): 79 s on 16 vCPUs (AMD EPYC).", "pydefect, finite-size charge corrections, 10 runs: 2 to 3 s each on 4 vCPUs, summing to 21 s.", "Its runs, timed or not, include those on the perfect crystal, and the semilocal search for the defect's structures."]}}